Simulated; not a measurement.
{"formula": "Cr2Rh9Zn", "space_group": "P4/mmm", "property": "electric field gradients and quadrupole couplings", "method": {"name": "r²SCAN", "program": "dft", "known_error": "In our tests on 74 crystals, none a known magnet or with a U, 83 quadrupole couplings lay typically 10% from the measured ones, but small ones can be far off, and in four salts with nearly degenerate d orbitals Fe's Mössbauer splittings were mostly 1.6 to 3 times too large."}, "notes": ["The gradients are for atoms at rest. Vzz is the tensor's principal value of largest size. A coupling is the size of eQVzz/h, for the isotope's tabulated quadrupole moment Q (Stone, IAEA, INDC(NDS)-0833, 2021). A site's number counts its element's sites in the structure's order.", "The gradients are those of the magnetic state, whose order, uneven filling of the orbitals or slight distortion can give a site a gradient or an asymmetry that the structure's symmetry forbids. Where it makes a site's atoms differ, the largest is given. An NQR line leaves out the hyperfine field of that order, which would split it.", "The remaining notes are on the crystal's structure and ground state.", "r²SCAN puts the magnetic metals Cr, Fe and Co too low in energy beside many of their compounds, so one that has been made can seem unstable, most of all where that element is among its competing phases.", "r²SCAN can give a metal moments that are too large, or that the real one lacks, and can choose the wrong order."], "caution": "Some of these results are doubtful; see the notes after them.", "values": {"sites": {"Cr": {"Vzz_1e21_V_per_m2": -0.08, "asymmetry": 0.0, "isotope": "53Cr", "quadrupole_coupling_size_MHz": 0.303, "highest_NQR_line_MHz": 0.151}, "Rh1": {"Vzz_1e21_V_per_m2": -1.04, "asymmetry": 0.0}, "Rh2": {"Vzz_1e21_V_per_m2": -1.45, "asymmetry": 0.18}, "Rh3": {"Vzz_1e21_V_per_m2": -2.24, "asymmetry": 0.0}, "Rh4": {"Vzz_1e21_V_per_m2": -1.55, "asymmetry": 0.64}, "Zn": {"Vzz_1e21_V_per_m2": 0.77, "asymmetry": 0.0, "Vzz_axis": "along c", "isotope": "67Zn", "quadrupole_coupling_size_MHz": 2.26, "highest_NQR_line_MHz": 0.678}}}, "structure": {"cell": {"a": 3.783, "c": 11.383}, "sites": [["Cr", "2g", 0, 0, 0.3305], ["Rh", "1c", 0.5, 0.5, 0], ["Rh", "2e", 0, 0.5, 0.5], ["Rh", "2h", 0.5, 0.5, 0.3352], ["Rh", "4i", 0, 0.5, 0.1698], ["Zn", "1a", 0, 0, 0]], "relaxed_in": "r²SCAN", "starting_structure": "a calculated one from the Alexandria database"}, "ground_state": {"method": "r²SCAN", "program": "dft", "energy_above_hull_meV_per_atom": 23, "magnetic_order": "antiferromagnetic"}, "notes_on_the_results": {"notes": ["At Zn, a coarser mesh of k-points changes the gradient by 8%.", "At Cr, Rh1, Rh2, Rh3 and Rh4, a coarser mesh of k-points may change the gradient by up to a quarter, or by 0.04 × 10²¹ V/m² where it is small."]}, "run_times": {"this_property": ["r²SCAN single point with electric field gradients, 2 runs (24 atoms, spin-polarised): 42 s (294 k-points) and 72 s (576 k-points) on 16 vCPUs (AMD EPYC)."]}}